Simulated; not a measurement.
{"formula": "BaMg3In3", "space_group": "Pmmn", "property": "relaxed structure and formation energy", "method": {"name": "r²SCAN", "program": "dft", "known_error": "On alloys and other crystals with few anions or none in our tests, it missed measured formation enthalpies by 0.05 eV per atom and volumes by 1.5% on average. Its competing phases and elements may have used any of our builds. Put on one zero, their energies agreed within 0.13 meV per atom in nine of ten, but about one magnetic run in fifty ended in another state."}, "notes": ["A learned potential took the relaxation's first steps, and DFT finished it. No distortion of lower symmetry was looked for, except any that an order of spins or orbitals brings, so the crystal may be unstable against one.", "The hull is built from a list of measured and predicted phases of these elements, in the same method. Most of those were relaxed by a learned potential and then loosely by DFT, which in a few left the potential's cell as it was.", "The states at the Fermi level are averaged over about 0.1 eV.", "A label such as Mg1 counts that element's sites, in the structure's order.", "The formation energy is relative to bcc Ba, hcp Mg and tetragonal In.", "Our list of phases has no other structure of this formula, so none was compared."], "structure": {"origin_choice": 2, "cell": {"a": 4.857, "b": 8.089, "c": 9.75}, "sites": [["Ba", "2a", 0.25, 0.25, 0.2509], ["Mg", "2b", 0.25, 0.75, 0.3496], ["Mg", "4e", 0.25, 0.0597, 0.8856], ["In", "2b", 0.25, 0.75, 0.0442], ["In", "4e", 0.25, 0.0393, 0.585]], "relaxed_in": "r²SCAN", "before_relaxation": {"source": "a guess, made by putting other elements into another crystal's structure, and relaxing or resizing it with learned potentials", "space_group": "Pmmn", "origin_choice": 2, "cell": {"a": 4.916, "b": 7.947, "c": 9.741}, "sites": [["Ba", "2a", 0.25, 0.25, 0.2447], ["Mg", "2b", 0.25, 0.75, 0.3482], ["Mg", "4e", 0.25, 0.0587, 0.8829], ["In", "2b", 0.25, 0.75, 0.0465], ["In", "4e", 0.25, 0.0417, 0.583]]}}, "values": {"formation_energy_eV_per_atom": -0.362, "energy_above_hull_meV_per_atom": 7, "cohesive_energy_eV_per_atom": 2.41, "band_gap_eV": 0.0, "states_at_fermi_level_per_eV_per_atom": 0.35, "unenhanced_sommerfeld_coefficient_mJ_per_K2_per_mol_of_atoms": 0.81, "density_g_per_cm3": 4.81, "volume_Å3_per_atom": 27.36, "magnetic_order": "none", "dimensions_of_bonding": 3, "is_polar": false, "nearest_neighbours_Å": {"Mg–In": 2.94, "Ba–In": 3.68}, "neighbours": {"Ba": "8 In (2 at 3.68, 4 at 3.73 and 2 at 3.76 Å) and 8 Mg (4 at 3.73, 2 at 3.88 and 2 at 4.16 Å)", "Mg1": "7 In (1 at 2.98, 4 at 3.03 and 2 at 3.28 Å), 4 Mg at 3.68 Å and 2 Ba at 4.16 Å", "Mg2": "4 In (2 at 2.94 and 2 at 2.96 Å), 5 Mg (1 at 3.08, 2 at 3.44 and 2 at 3.68 Å) and 3 Ba (2 at 3.73 and 1 at 3.88 Å)", "In1": "7 Mg (2 at 2.94, 4 at 2.96 and 1 at 2.98 Å) and 2 Ba at 3.76 Å", "In2": "4 Mg (1 at 2.94, 2 at 3.03 and 1 at 3.28 Å), 3 In (2 at 3.01 and 1 at 3.41 Å) and 3 Ba (1 at 3.68 and 2 at 3.73 Å)"}, "lowest_mixture_of_other_formulas": [{"formula": "Ba3Mg20In14", "space_group": "Pm-3m", "share_of_atoms": 0.48, "formation_energy_eV_per_atom": -0.278, "structure_is_by_analogy": true}, {"formula": "Ba2Mg3In5", "space_group": "P-4m2", "share_of_atoms": 0.39, "formation_energy_eV_per_atom": -0.463, "structure_is_by_analogy": true}, {"formula": "BaMg2In2", "space_group": "I4/mmm", "share_of_atoms": 0.13, "formation_energy_eV_per_atom": -0.421, "structure_is_from": "the Materials Project"}], "energy_above_that_mixture_meV_per_atom": 7}, "notes_on_the_results": {"notes": ["The relaxed crystal is itself among the listed phases, one built by analogy with a form of SrAu₃In₃.", "No moments survive from a start with parallel spins."]}, "run_times": {"relaxation_and_ground_state": ["The learned potential PET-MAD, first guess at the structure, which DFT may not use (14 atoms): 12 s on 4 vCPUs (AMD EPYC).", "r²SCAN single point, 2 runs (14 atoms): 10 s (90 k-points, light settings) and 20 s (45 k-points, spin-polarised) on 4 vCPUs (AMD EPYC).", "r²SCAN single point, 2 runs (14 atoms): 8 s (240 k-points) and 9 s (90 k-points, spin-polarised, light settings) on 16 vCPUs (AMD EPYC).", "r²SCAN relaxation (14 atoms, 108 k-points, 6 steps): 14 s on 16 vCPUs (AMD EPYC).", "r²SCAN single point with band energies (14 atoms, 120 k-points, bands at 135 k-points): 12 s on 16 vCPUs (AMD EPYC).", "Together these used 14 vCPU-minutes."]}}